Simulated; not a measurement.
{"formula": "Sc2Pd4Zn3", "space_group": "C2/m", "property": "optical response and colour of a metal", "method": {"name": "r²SCAN", "program": "dft", "known_error": "In our tests on 21 metals, its reflectance near 633 nm missed the measured one by 4 percentage points in the median, but by 19 to 28 in copper, TiN and AuAl₂, and in an earlier test by 38 in VN."}, "notes": ["The spectrum is that of independent particles, without local fields or spin–orbit coupling. The free electrons' damping isn't calculated, but taken as 0.1 eV. The transitions between bands are smeared by 0.1 eV, and their lifetimes, which would smooth peaks and dips, are left out.", "A reflectance is a flat surface's at normal incidence, and the colour is that of its mirror reflection in daylight. They and ε are means over polarisations. The film is free-standing and has that mean ε, and the sunlight is AM1.5G. The sphere is far smaller than the wavelength, and a value for a range is a mean over photon energy.", "The lowest plasmon is taken as the first energy at which ε₁ rises through zero with an ε₂ under 2, or under 5 if that zero is sharp. The strongest peak of energy loss can lie far higher. Over 8 eV ε₁ often grazes zero, so the plasmon can be many eV wide, and another zero could have counted. Its energy hasn't been tested against measurement."], "values": {"unscreened_plasma_energy_of_free_electrons_eV": 4.14, "least_unscreened_plasma_energy_over_polarisations_eV": 3.32, "polarisation_of_plasmon_and_onset": "in the direction in which the crystal conducts best", "lowest_plasmon_eV": 12.15, "interband_onset_eV": null, "reflectance_percent": {"450 nm": 46, "550 nm": 50, "633 nm": 60, "650 nm": 62}, "permittivity_at_633_nm": {"ε1": -6.2, "ε2": 17}, "interband_ε2": {"0.5 eV": 69, "0.75 eV": 52, "1 eV": 36, "1.25 eV": 31, "1.5 eV": 28, "2 eV": 16, "3 eV": 11, "5 eV": 8.3}, "plasmonic_quality_−ε1/ε2_at_633_nm": 0.37, "colour_CIELAB": {"L*": 78, "a*": 5, "b*": 7, "C*": 8}, "sunlight_absorbed_by_an_opaque_piece_percent": 39, "daylight_through_a_10_nm_film_percent": 31, "width_of_hyperbolic_range_eV": 0.0, "absorption_of_a_small_sphere_in_water_um2_per_um3": {"400 to 700 nm": 20, "700 to 1350 nm": 4.4}, "mean_interband_ε2_from_800_to_2500_nm": 41}, "structure": {"cell": {"a": 8.432, "b": 4.074, "c": 8.337, "beta": 103.23}, "sites": [["Sc", "4i", 0.3197, 0, 0.7773], ["Pd", "4i", 0.0225, 0, 0.3378], ["Pd", "4i", 0.3424, 0, 0.1108], ["Zn", "2a", 0, 0, 0], ["Zn", "4i", 0.3481, 0, 0.441]], "relaxed_in": "r²SCAN", "starting_structure": "a calculated one from the Alexandria database"}, "ground_state": {"method": "r²SCAN", "program": "dft", "energy_above_hull_meV_per_atom": 7, "magnetic_order": "none"}, "notes_on_the_results": {"notes": ["The free electrons' plasma energy is 4.14 eV (4.7 at 29° from a, 4.3 along b and 3.3 at 42° from c). The plasmon is given for light polarised in the direction in which the crystal conducts best. That polarisation's ε₁ first rises through zero at 2.37 eV, but with an ε₂ of 9.9 that is too damped to count as a plasmon. The lowest zero that is sharp, or has little loss, is the plasmon at 12.15 eV.", "For light polarised in the direction in which the crystal conducts best, the ε₂ of the transitions between bands is already over 1 at 0.3 eV, the lowest energy that is looked at, so no onset is given. A clear window, in which it stays under 1 just above the plasmon, is looked for only where the plasmon lies under 5 eV.", "At 633 nm, depending on the polarisation, the reflectance runs from 59 to 61%, a contrast of 2 points.", "The absorption of a small sphere of it in water has no strong, clear peak between 0.5 and 5 eV, but rises to 63 μm² per μm³ by 5 eV. The sphere's plasmon needs ε₁ near −3.5 and a small ε₂.", "From 2.60 eV to 4.26 eV, ε₁ is negative for one polarisation and positive for another, and that is the widest of several such stretches. But to count as hyperbolic it has to be larger in size than ε₂ in both, and no such range is 0.05 eV wide. Within that stretch it comes nearest at 3.16 eV, where ε is −2.7 + 12i at 32° from c and 2.0 + 8.9i at 19° from a."]}, "run_times": {"this_property": ["r²SCAN single point with independent-particle optics (9 atoms, 540 k-points, 270-point k-mesh for the optics, 139 bands, k·p interpolation between the k-points): 54 s on 16 vCPUs (AMD EPYC)."]}}